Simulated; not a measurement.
{"formula": "Ba2RhC2", "space_group": "P-3m1", "property": "electric field gradients and quadrupole couplings", "method": {"name": "r²SCAN", "program": "dft", "known_error": "In our tests on 74 crystals, 83 quadrupole couplings of various elements lay typically 10% from the measured ones, and within 25% four times in five, though small ones can be far off."}, "notes": ["The gradients are for atoms at rest. Vzz is the tensor's principal value of largest size. A coupling is the size of eQVzz/h, for the isotope's tabulated quadrupole moment Q (Stone, IAEA, INDC(NDS)-0833, 2021)."], "caution": "Some of these results are doubtful; see the notes after them.", "values": {"sites": {"Ba": {"Vzz_1e21_V_per_m2": 13.0, "asymmetry": 0.0, "Vzz_axis": "along c", "isotope": "137Ba", "quadrupole_coupling_size_MHz": 74.0, "highest_NQR_line_MHz": 37.0}, "Rh": {"Vzz_1e21_V_per_m2": -24.6, "asymmetry": 0.0}, "C": {"Vzz_1e21_V_per_m2": -4.42, "asymmetry": 0.0}}}, "structure": {"cell": {"a": 5.058, "c": 5.321}, "sites": [["Ba", "2d", "1/3", "2/3", 0.2706], ["Rh", "1a", 0, 0, 0], ["C", "2c", 0, 0, 0.378]], "relaxed_in": "r²SCAN", "starting_structure": "a calculated one, made by putting other elements into a structure from the Materials Project or the Crystallography Open Database and relaxing it with the learned potential PET-OMat"}, "ground_state": {"method": "r²SCAN", "program": "dft", "energy_above_hull_meV_per_atom": 0, "magnetic_order": "none"}, "notes_on_the_results": {"notes": ["At Rh and C, a coarser mesh of k-points may change the gradient by up to a quarter, or by 0.04 × 10²¹ V/m² where it is small."]}, "run_times": {"this_property": ["r²SCAN single point with electric field gradients (5 atoms, 3,888 k-points): 10 s on 16 vCPUs (AMD EPYC).", "r²SCAN single point with electric field gradients (5 atoms, 1,764 k-points): 17 s on 4 vCPUs (AMD EPYC).", "Together these used 3.8 vCPU-minutes."]}}